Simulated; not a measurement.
{"formula": "TiNiGe", "space_group": "Pnma", "property": "plasma frequency and Fermi velocity", "method": {"name": "r²SCAN", "program": "The DFT code and BoltzTraP2 26.3.1", "known_error": "In our tests on 28 metals, its plasma frequencies missed the measured ones by 13% in the median and were mostly too high, most of all in the magnets Fe and FeSn, at 1.7 and 2.6 times the measured."}, "notes": ["BoltzTraP2 interpolated the bands from 1400 irreducible k-points. The sums over the Fermi surface are at 300 K, without spin–orbit coupling. The plasma frequency is Drude's, unscreened. All electrons are taken to have one mean free path λ, which isn't calculated. Correlations that make electrons heavier are left out.", "The remaining notes are on the crystal's structure and ground state.", "A real form can lie above another if it is made at high pressure or temperature. DFT can also misrank two forms, as r²SCAN puts rutile above anatase, and hcp Co above bcc."], "caution": "Some of these results are doubtful; see the notes after them.", "structure": {"cell": {"a": 6.231, "b": 3.723, "c": 7.092}, "sites": [["Ti", "4c", 0.0246, 0.25, 0.1874], ["Ni", "4c", 0.1374, 0.25, 0.56], ["Ge", "4c", 0.2575, 0.25, 0.8796]], "relaxed_in": "r²SCAN", "starting_structure": "a calculated one from the Materials Project"}, "values": {"plasma_frequency_eV": 0.96, "rms_fermi_velocity_1e5_m_per_s": 2.22, "resistivity_times_mean_free_path_1e-16_ohm_m2": 123, "lowest_plasma_frequency_eV": 0.72, "highest_plasma_frequency_eV": 1.18, "resistivity_times_mean_free_path_along_best_axis_1e-16_ohm_m2": 83.4, "resistivity_times_mean_free_path_along_worst_axis_1e-16_ohm_m2": 196}, "ground_state": {"method": "r²SCAN", "program": "dft", "energy_above_hull_meV_per_atom": 48, "magnetic_order": "none"}, "notes_on_the_results": {"notes": ["The plasma frequency is 1.18 eV along b, 0.92 along c and 0.72 along a, with a root mean square of 0.96.", "The resistivity times λ is 83.4 × 10⁻¹⁶ Ω m² along b, 137 along c and 196 along a, with a harmonic mean of 123.", "In this method it has few carriers, whose number rests on a slight overlap of the bands, so these figures are only rough.", "The remaining notes are on the crystal's structure and ground state.", "The crystal lies 48 meV per atom above another structure of this formula, one built by analogy with a form of TiPtGe, in space group F-43m."]}, "run_times": {"this_property": ["r²SCAN single point with band energies, 8 runs (12 atoms, 280 k-points): from 11 s (bands at 320 k-points) to 27 s (bands at 700 k-points) on 16 vCPUs (AMD EPYC), summing to 2.2 min.", "BoltzTraP2, band interpolation and Boltzmann transport, 4 runs (12 atoms, 8 bands): from 3 s (90 irreducible k-points) to 14 s (1,400 irreducible k-points) on 4 vCPUs (Intel Xeon), summing to 26 s.", "Together these used 37 vCPU-minutes."]}}